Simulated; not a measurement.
{"formula": "CaLa5Zn6", "space_group": "Cmmm", "property": "plasma frequency and Fermi velocity", "method": {"name": "r²SCAN", "program": "The DFT code and BoltzTraP2 26.3.1", "known_error": "In our tests on 28 metals, its plasma frequencies missed the measured ones by 13% in the median and were mostly too high, most of all in the magnets Fe and FeSn, at 1.7 and 2.6 times the measured."}, "notes": ["BoltzTraP2 interpolated the bands from 2049 irreducible k-points. The sums over the Fermi surface are at 300 K, without spin–orbit coupling. The plasma frequency is Drude's, unscreened. All electrons are taken to have one mean free path λ, which isn't calculated. Correlations that make electrons heavier are left out.", "These are the figures of the magnetic order that is given, and can change much with that order."], "caution": "The crystal's structure or ground state is in some doubt; see the notes after the results.", "values": {"plasma_frequency_eV": 3.06, "rms_fermi_velocity_1e5_m_per_s": 3.2, "resistivity_times_mean_free_path_1e-16_ohm_m2": 19.1, "lowest_plasma_frequency_eV": 3.02, "highest_plasma_frequency_eV": 3.09, "resistivity_times_mean_free_path_along_best_axis_1e-16_ohm_m2": 18.6, "resistivity_times_mean_free_path_along_worst_axis_1e-16_ohm_m2": 19.7, "spin_polarisation_of_current_percent": -9}, "structure": {"cell": {"a": 5.299, "b": 15.862, "c": 7.473}, "sites": [["Ca", "2a", 0, 0, 0], ["La", "2d", 0, 0, 0.5], ["La", "4i", 0, 0.3368, 0], ["La", "4j", 0, 0.3284, 0.5], ["Zn", "4l", 0, 0.5, 0.2516], ["Zn", "8n", 0, 0.1649, 0.2443]], "relaxed_in": "r²SCAN", "starting_structure": "a calculated one from the Alexandria database"}, "ground_state": {"method": "r²SCAN", "program": "dft", "energy_above_hull_meV_per_atom": 10, "magnetic_order": "ferromagnetic", "kind_of_order_is_decided_in_this_method": false}, "notes_on_the_results": {"notes": ["The plasma frequency is 3.09 eV along c, 3.08 along a and 3.02 along b, with a root mean square of 3.06.", "The resistivity times λ is 18.6 × 10⁻¹⁶ Ω m² along a, 19.1 along c and 19.7 along b, with a harmonic mean of 19.1.", "The mean plasma frequency is 2.06 eV for the majority spin and 2.26 eV for the minority spin, which add in squares. In these sums the two spins have 0.52 and 0.39 states per eV and atom, with root-mean-square velocities of 2.86 and 3.61 × 10⁵ m/s. With one relaxation time, the current's spin polarisation is 9%, in favour of the minority spin.", "The remaining notes are on the crystal's structure and ground state.", "The magnetic order is undecided, since the lowest states are too close to rank with confidence. DFT often gives a metal weak moments that the real one lacks, so this one's may not be real."]}, "run_times": {"this_property": ["r²SCAN single point with band energies, 11 runs (12 atoms, 320 k-points, spin-polarised): from 44 s (bands at 50 k-points) to 1.9 min (bands at 683 k-points) on 16 vCPUs (AMD EPYC), summing to 14 min.", "BoltzTraP2, band interpolation and Boltzmann transport, 5 runs (12 atoms, 18 bands): from 4 s (50 irreducible k-points) to 30 s (2,049 irreducible k-points) on 4 vCPUs (AMD EPYC), summing to 52 s.", "Together these used 3.9 vCPU-hours."]}}